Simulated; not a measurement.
{"formula": "Gd2Cl3", "space_group": "C2/m", "property": "magnetic ground state among collinear orders", "method": {"name": "r²SCAN+rVV10", "program": "dft", "known_error": "On compounds whose moments are Gd's in our tests, it told rightly whether a magnet has a net moment or is an antiferromagnet in 74 of 88, and gave a net moment to 14 of the 68 antiferromagnets. Its competing phases and elements may have used one too. Put on one zero, their energies agreed within 0.13 meV per atom in nine of ten, but about one magnetic run in fifty ended in another state."}, "notes": ["The moments are spins alone, and a site's is that within a sphere whose radius is about 0.4 of its atom's shortest bond.", "A label such as Gd1 counts that element's sites, in the structure's order."], "caution": "Some of these results are doubtful; see the notes after them.", "structure": {"cell": {"a": 15.287, "b": 3.882, "c": 10.135, "beta": 117.94}, "sites": [["Gd", "4i", 0.0939, 0, 0.4517], ["Gd", "4i", 0.3624, 0, 0.2073], ["Cl", "4i", 0.1578, 0, 0.0086], ["Cl", "4i", 0.266, 0, 0.3787], ["Cl", "4i", 0.4519, 0, 0.7671]], "relaxed_in": "r²SCAN+rVV10", "starting_structure": "a measured one from the Crystallography Open Database"}, "values": {"magnetic_order": "antiferromagnetic", "kind_of_order_is_decided_in_this_method": true, "net_moment_μB_per_formula_unit": 0.0, "site_moments_μB": {"Gd1": [7.19, -7.19], "Gd2": [7.05, -7.05]}, "list_of_orders": [{"order": "spins opposed in all of the Gd1–Gd1 pairs at 3.35 Å, all of the Gd1–Gd2 pairs at 3.73 Å, all of the Gd2–Gd2 pairs at 4.43 Å, none of the Gd1–Gd1 pairs at 4.84 Å and none of the Gd1–Gd2 pairs at 5.66 Å", "energy_meV_per_magnetic_atom": -57}, {"order": "spins opposed in all of the Gd1–Gd1 pairs at 3.35 Å, all of the Gd1–Gd2 pairs at 3.73 Å, none of the Gd2–Gd2 pairs at 4.43 Å, none of the Gd1–Gd1 pairs at 4.84 Å and none of the Gd1–Gd2 pairs at 5.66 Å", "energy_meV_per_magnetic_atom": -57}, {"order": "the ground state's order (spins opposed in all of the Gd1–Gd1 pairs at 3.35 Å, all of the Gd1–Gd2 pairs at 3.73 Å, all of the Gd2–Gd2 pairs at 4.43 Å, all of the Gd1–Gd1 pairs at 4.84 Å and all of the Gd1–Gd2 pairs at 5.66 Å)", "energy_meV_per_magnetic_atom": -57}, {"order": "parallel spins", "energy_meV_per_magnetic_atom": 0}]}, "ground_state": {"method": "r²SCAN+rVV10", "program": "dft", "energy_above_hull_meV_per_atom": 0}, "notes_on_the_results": {"notes": ["By their coarse meshes of k-points, the list's energies can be several meV off.", "Spins are opposed in all of the Gd1–Gd1 pairs at 3.44 Å and in none of the Gd1–Gd2 pairs at 3.74 Å. The spins form alternating (100) layers, 3.1 to 3.6 Å apart. The pairs that Cl bridges at over 140° are Gd–Cl–Gd at 5.70 Å (159°), all opposed.", "No state is clearly lower than this one, of those found from 26 collinear starts. The list's distances and energies, per Gd, are from rougher runs with fewer k-points, on the structure relaxed from parallel spins. With the two compared states relaxed and with the full k-points, this state lies 63 meV per Gd below parallel spins. The list leaves out further states, from −57 up.", "At its size, the gap in r²SCAN+rVV10 is typically 20 to 40% too narrow, by our tests, and can be under half the real one."]}}